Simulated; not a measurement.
{"material": "amorphous C₆₄H₃₆ at 2.627 g/cm³", "family": "covalent amorphous films", "design": {"base": "C", "second": "H", "second_percent": 36, "third": null, "third_percent": 0, "fourth": null, "fourth_percent": 0, "packing": 100}, "nominal_atomic_percent": {"C": 64.0, "H": 36.0}, "method": "Learned potentials (NEPs) cooled 6 melts of about 133 atoms (starting temperature 4000 K) at 8.8 to 140 K/ps, at the design's density. Of several coolings of each, the amorphous one of lowest energy was annealed by the learned potential PET-MAD. The amorphous ones were 6 from NEP89. r²SCAN+rVV10 then relaxed each glass's atoms at 0 K. Springs hindered gas molecules from forming while it was hot, and where there is Si they also hinder any O from bonding to C or H. The density is an input. So fast a quench leaves far more dangling bonds than a real film has, and the composition may really crystallise or unmix. VASP then calculated the cells in r²SCAN+rVV10 at one k-point, without spin. A cell counts as relaxed if no force is over 0.15 eV/Å. A learned potential proposes how the ions follow a strain or a field, and directions in which it slides are pinned. That can leave one cell's modulus a fifth too high. The moduli are Voigt's averages, an upper bound. Neighbours are counted within 0.4 Å of the sum of their covalent radii but not across four-membered rings, and their means are over the atoms other than hydrogen. The mean bond length averages each kind of bond's median, and leaves out bonds to hydrogen. The formation energy is from the elements' crystals and molecules, whose runs had their own cutoff and k-meshes, with no correction. The electrons' responses are plain r²SCAN's. The spectrum is of independent electrons on a finer mesh, with the empty bands raised by HSE06's shift. The index is at 633 nm, from ε∞ in a finite field, with that spectrum's dispersion. A defect's absorption can pull a cell's index below √ε∞.", "check_against_measurements": {"summary": "Against measurements on deposited films, at their measured densities, this method's mean error, and its root-mean-square error in a change, were: Young's modulus 15% high and 31% (9 cases, and 4 with no value); index 31% high and 76% (10 cases, and 7 with no value); dielectric constant κ 4% low and 23% (13 cases, and 1 with no value). Over amorphous materials of all sorts, they were 1% high and 2% for 50 bond lengths, and 1% high and 13% for 53 coordination numbers. The index did no better than predicting no change. No formation energy or thermal conductivity was compared.", "properties": {"Young's modulus": {"bar": "missed, with an error in a change of 31%, against a bar of 22% and 143% for predicting no change", "least_change_taken_as_resolved": "37%"}, "dielectric constant κ": {"bar": "missed, with an error in a change of 23%, against a bar of 15% and 40% for predicting no change", "least_change_taken_as_resolved": "27%"}, "mean bond length": {"bar": "missed, with an error in a change of 2.7% among films, against a bar of 2% and 22% for predicting no change", "least_change_taken_as_resolved": "4%"}, "mean coordination number": {"bar": "missed, with an error in a change of 13% (15% among films), against a bar of 10% and 69% for predicting no change", "least_change_taken_as_resolved": "17%"}}, "failed": {"refractive index": "an error in a change of 76%, against a bar of 3.5% and 18% for predicting no change"}}, "density_g_per_cm3": {"mean": 2.627, "standard_error": 0.0, "cells": 6}, "youngs_modulus_gpa": {"mean": 455.142, "standard_error": 5.911, "cells": 6}, "mean_coordination": {"mean": 3.766, "standard_error": 0.01, "cells": 6}, "mean_bond_length_angstrom": {"mean": 1.499, "standard_error": 0.002, "cells": 6}, "formation_energy_ev_per_atom": {"mean": 0.317, "standard_error": 0.012, "cells": 6}, "pressure_gpa": {"mean": 29.931, "standard_error": 0.607, "cells": 6}, "reuss_lower_bound_on_youngs_modulus_gpa": 439.767, "neighbours": {"C": {"C": {"number": 3.203, "median_distance_angstrom": 1.499}, "H": {"number": 0.562, "median_distance_angstrom": 1.077}}, "H": {"C": {"number": 1.0, "median_distance_angstrom": 1.077}}}, "notes_on_the_results": {"remarks": ["Cell 1 gave no response to a field. The electrons didn't reach self-consistency.", "Cell 2 gave no response to a field. Its ε∞ was very uneven or far too large, as a level in the gap can make it, and is left out.", "Cell 4 gave no response to a field. Its ε∞ was very uneven or far too large, as a level in the gap can make it, and is left out.", "HSE06's highest filled and lowest empty levels at Γ, which may be a defect's, lie 0.60, 0.60, 2.95, 0.59 eV apart in the cells. It puts the six levels on each side of the gap 0.82 eV further apart, on average, than r²SCAN does."]}, "run_times": ["melt and quenches on learned NEPs in LAMMPS, and an anneal on PET-MAD-S 1.6, 6 runs (133 to 134 atoms): 6,106 to 14,783 s each on 4 vCPUs (AMD EPYC, Intel Xeon).", "r²SCAN+rVV10 relaxation in VASP, 6 runs (133 to 134 atoms): 438 to 1,426 s each on 16 vCPUs (AMD EPYC).", "r²SCAN response to a field in VASP, with no result: 3,350 s on 16 vCPUs (AMD EPYC).", "r²SCAN+rVV10 elastic constants in VASP, 6 runs (133 to 134 atoms): 497 to 913 s each on 16 vCPUs (AMD EPYC, Intel Xeon).", "HSE06 levels in VASP, 4 runs (133 to 134 atoms): 68 to 508 s each on 16 vCPUs (AMD EPYC, Intel Xeon).", "r²SCAN optical spectrum in VASP, 4 runs (133 to 134 atoms): 348 to 500 s each on 16 vCPUs (AMD EPYC).", "r²SCAN response to a field in VASP, 3 runs (133 to 134 atoms): 622 to 1,525 s each on 16 vCPUs (AMD EPYC).", "r²SCAN+rVV10 force constants in VASP, 3 runs (133 to 134 atoms): 327 to 660 s each on 16 vCPUs (AMD EPYC, Intel Xeon)."]}